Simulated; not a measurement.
{"material": "amorphous SiO₂/largely crystalline HfO₂ with an oxide layer of 75% Sr and 25% Ta", "family": "dipole layers between amorphous silica and largely crystalline hafnia", "design": {"dopant": "Sr", "codopant": "Ta", "share": 25}, "added_cations_1e14_per_cm2": {"Sr": 5.44, "Ta": 1.81}, "method": "Learned potentials made this structure. NEP89 quenched the two films, and PET-MAD relaxed them, and then, with every mass set to 25 u, melted the middle of the stack at 5000 K, held it at 3200 K for 4.5 ps, cooled it to 1400 K in 9 ps and then to 100 K, and relaxed it. r²SCAN at 500 eV (PAW, Γ point, dipole correction) then relaxed it for up to 12 steps, towards 0.12 eV/Å. Atoms tagged 0 stayed where the potentials put them, and those tagged 2 moved as one body. The undoped stacks' and crystalline oxides' values were calculated beforehand in the DFT code, with the same PAW files. A threshold shift is the vacuum step of a blank, which is the same stack with a layer of HfO₂, less this stack's.", "check_against_measurements": "This method missed its check: for six elements, differences between mean shifts were 0.32 V off, where 0.25 was allowed and predicting no change gives 0.44. That supports a large change's direction, and not its size. The other quantities are unchecked. Measured with Sr alone, in other stacks: the most negative of five caps of unknown dose (Kirsch et al., Applied Physics Letters, 2008), whose shifts were 0.25 to 0.6 V in size (Sivasubramani et al., VLSI Symposium 2007).", "limits": "There is no silicon channel, gate metal or fixed charge, and the layer was put at the interface by hand. The potentials have no explicit long-range electrostatics. PET-MAD's energies favour large dipoles more than r²SCAN's do, so it probably exaggerates differences between layers. The slab's free faces can set its gap. The melt's height is fixed by an assumed volume for each oxide, which the added thickness mostly repeats.", "note": "This is one small glass. Its step scatters from glass to glass by 0.6 to 1.2 V, depending on the layer, so only the mean of many is a prediction. A state's shares are as the DFT code divides it among the atoms, and another division would give other shares.", "zero_of_the_shifts": "The blank only adds HfO₂ to HfO₂, which should shift nothing, yet its vacuum step lies 0.26 ± 0.05 V from that of the stack with no layer, for an unknown cause. So the zero of these shifts is unsure by about that much, and those from the blank were mostly more negative than the measured ones.", "threshold_shift_of_all_cells_V": {"mean": -0.908, "standard_error": 0.078, "cells": 128, "mean_from_the_stack_with_no_layer": -0.643}, "r2SCAN": {"vacuum_step_hafnia_less_silica_eV": -1.46, "slab_gap_eV": 3.886, "highest_filled_state_shares": {"O": 0.94, "Si": 0.01, "Hf": 0.05, "Sr": 0.01, "Ta": 0.0}, "lowest_empty_state_shares": {"O": 0.39, "Si": 0.01, "Hf": 0.23, "Sr": 0.01, "Ta": 0.36}, "threshold_shift_V": -0.158, "largest_force_left_eV_per_angstrom": 0.096, "dopants": {"Sr": {"effective_coordination_number": 5.12, "oxygen_bond_angstrom": 2.535, "share_of_its_oxygens_on_Si": 0.58, "share_of_its_oxygens_on_Hf": 0.38}, "Ta": {"effective_coordination_number": 4.83, "oxygen_bond_angstrom": 1.941, "share_of_its_oxygens_on_Si": 0.2, "share_of_its_oxygens_on_Hf": 0.7}}, "Si_O_Si_bridges": 43, "oxygens_on_one_Si": 10, "O_O_bonds": 0}, "structure_from_the_learned_potentials": {"cell_angstrom": [10.5, 10.5, 29.0], "elements": "O O O O Si O Si O O O O O Si O O Si Si Si O Si Si O O O Si O Si O O Si O O O Si O O O O O Si Si O O Si O O O O O Si Si O O O O O O Si Si O Si O O O Si Si O O Si O O Si O O Hf Hf O O O O O O O O O Hf Hf O Hf O Hf Hf Hf Hf O O Hf O Hf O O O O O O O O Hf Hf O Hf Hf Hf O O O Hf O O O O O O Hf O Hf O O O O O O Hf Hf O O O Hf O O O O Hf Hf O O O O Sr O Sr O Ta Ta Sr O Sr Sr Sr O O O O", "tags": "1011000011011110101110010000111011011111000100010111010000001110010100101121121211222112121112222122121112122222112222212112111112122121111222121111111111111111111", "positions_angstrom": [[5.793, 6.589, 9.708], [8.443, 6.073, 7.678], [5.217, 4.432, 11.127], [9.608, 7.08, 14.103], [9.724, 2.888, 8.159], [2.887, 0.908, 7.864], [4.263, 3.494, 6.831], [10.034, 6.24, 5.668], [0.268, 2.465, 11.418], [8.174, 2.312, 11.945], [4.219, 4.968, 6.165], [0.83, 9.059, 9.97], [3.552, 1.782, 9.099], [4.598, 5.988, 13.099], [2.784, 4.327, 12.33], [7.697, 0.242, 5.689], [1.731, 1.828, 11.697], [8.454, 5.959, 6.045], [4.274, 8.706, 9.71], [3.929, 5.283, 11.786], [6.174, 5.817, 13.509], [3.634, 6.554, 8.026], [2.22, 6.694, 5.862], [9.577, 0.146, 11.169], [1.938, 1.7, 6.777], [7.77, 4.581, 5.454], [6.352, 8.117, 5.948], [4.83, 7.526, 5.804], [7.58, 4.667, 9.784], [5.2, 9.957, 10.301], [4.006, 3.217, 14.541], [3.028, 2.708, 6.075], [8.916, 8.882, 8.897], [8.904, 5.509, 9.151], [8.655, 2.882, 6.972], [9.177, 1.954, 9.374], [0.75, 8.936, 15.151], [6.961, 6.151, 12.045], [2.72, 2.159, 10.452], [9.318, 1.792, 10.993], [7.491, 9.409, 8.332], [9.236, 10.458, 5.245], [0.541, 7.594, 7.763], [0.457, 9.793, 11.36], [6.641, 9.567, 5.216], [3.904, 3.24, 8.424], [10.012, 4.357, 8.794], [6.733, 9.676, 9.727], [6.643, 8.289, 7.531], [4.243, 7.093, 9.465], [6.445, 5.406, 10.622], [0.099, 8.718, 12.484], [7.672, 0.173, 7.323], [2.088, 2.122, 13.256], [0.144, 10.117, 7.53], [0.609, 8.67, 5.361], [5.844, 3.1, 6.66], [0.024, 8.908, 8.611], [0.727, 7.261, 6.162], [7.322, 1.73, 5.137], [2.618, 3.604, 13.846], [6.768, 4.414, 13.985], [3.411, 6.336, 10.664], [1.306, 0.767, 5.605], [0.179, 10.134, 5.9], [10.098, 8.596, 14.079], [0.671, 2.4, 7.578], [9.264, 6.589, 10.232], [3.73, 6.478, 6.429], [7.495, 7.1, 5.402], [4.793, 0.869, 9.569], [7.357, 3.101, 6.043], [7.563, 5.327, 19.848], [2.284, 1.785, 20.093], [7.432, 7.079, 23.435], [1.118, 3.603, 19.757], [5.012, 3.475, 18.271], [8.58, 1.829, 23.863], [4.704, 5.584, 16.503], [8.906, 3.58, 22.05], [7.513, 8.762, 19.662], [2.285, 8.786, 19.672], [3.33, 5.325, 23.861], [0.932, 3.576, 21.857], [0.893, 8.828, 23.816], [1.14, 0.024, 19.733], [9.028, 1.872, 18.447], [8.581, 8.827, 23.863], [6.456, 3.582, 19.73], [6.181, 3.581, 21.851], [3.886, 9.036, 18.412], [3.698, 1.874, 18.715], [1.079, 7.0, 19.655], [7.432, 3.579, 23.437], [3.336, 8.832, 23.86], [6.14, 8.83, 23.804], [4.772, 8.831, 22.33], [2.526, 0.256, 17.976], [10.024, 8.829, 22.341], [3.335, 1.829, 23.859], [1.419, 4.354, 14.6], [3.651, 3.579, 22.042], [7.193, 6.699, 17.741], [4.813, 7.131, 18.502], [7.594, 1.839, 19.973], [3.656, 7.08, 22.05], [2.269, 6.705, 17.952], [4.771, 1.831, 22.33], [7.435, 0.078, 23.436], [0.891, 1.83, 23.818], [10.023, 1.83, 22.342], [2.185, 3.578, 23.44], [6.439, 0.132, 19.707], [10.291, 8.843, 20.181], [8.904, 7.082, 22.045], [6.135, 5.33, 23.807], [2.185, 7.079, 23.441], [6.182, 7.078, 21.849], [0.934, 7.082, 21.856], [5.028, 5.269, 20.168], [3.655, 0.082, 22.043], [10.294, 5.322, 20.106], [5.012, 0.258, 18.277], [2.19, 0.079, 23.442], [2.316, 5.31, 20.045], [6.39, 6.975, 19.762], [9.332, 1.451, 16.219], [10.27, 1.773, 20.147], [7.7, 3.467, 18.014], [0.888, 5.333, 23.808], [4.702, 8.614, 16.516], [8.578, 5.332, 23.86], [4.769, 5.329, 22.332], [3.672, 5.276, 18.508], [6.139, 1.832, 23.804], [5.026, 8.984, 20.161], [10.268, 3.528, 18.253], [8.971, 5.188, 18.124], [10.038, 7.119, 18.2], [8.908, 0.079, 22.051], [0.934, 0.078, 21.861], [6.183, 0.078, 21.85], [9.02, 8.889, 18.348], [10.019, 5.332, 22.336], [5.39, 10.171, 11.849], [9.3, 5.167, 16.255], [10.307, 0.012, 18.183], [5.056, 1.835, 20.246], [9.366, 4.63, 13.881], [7.713, 0.306, 17.954], [8.172, 8.286, 11.459], [6.412, 6.949, 14.669], [8.094, 0.114, 15.746], [5.772, 7.085, 16.477], [5.932, 3.345, 15.983], [2.522, 3.52, 18.18], [0.91, 6.441, 15.899], [1.19, 0.65, 15.871], [5.956, 1.882, 12.746], [8.949, 9.828, 14.181], [8.192, 8.847, 16.508], [1.694, 0.204, 11.752], [6.636, 1.016, 15.101]]}, "structure_after_r2SCAN": {"cell_angstrom": [10.5, 10.5, 29.0], "elements": "O O O O Si O Si O O O O O Si O O Si Si Si O Si Si O O O Si O Si O O Si O O O Si O O O O O Si Si O O Si O O O O O Si Si O O O O O O Si Si O Si O O O Si Si O O Si O O Si O O Hf Hf O O O O O O O O O Hf Hf O Hf O Hf Hf Hf Hf O O Hf O Hf O O O O O O O O Hf Hf O Hf Hf Hf O O O Hf O O O O O O Hf O Hf O O O O O O Hf Hf O O O Hf O O O O Hf Hf O O O O Sr O Sr O Ta Ta Sr O Sr Sr Sr O O O O", "tags": "1011000011011110101110010000111011011111000100010111010000001110010100101121121211222112121112222122121112122222112222212112111112122121111222121111111111111111111", "positions_angstrom": [[5.785, 6.566, 9.602], [8.443, 6.073, 7.678], [5.196, 4.378, 10.973], [9.721, 6.793, 13.932], [9.724, 2.888, 8.159], [2.887, 0.908, 7.864], [4.263, 3.494, 6.831], [10.034, 6.24, 5.668], [0.233, 2.406, 11.493], [8.146, 2.251, 11.887], [4.219, 4.968, 6.165], [0.876, 9.063, 9.934], [3.536, 1.782, 9.096], [4.672, 5.858, 13.029], [2.819, 4.251, 12.251], [7.697, 0.242, 5.689], [1.71, 1.763, 11.694], [8.454, 5.959, 6.045], [4.26, 8.703, 9.648], [3.955, 5.223, 11.71], [6.273, 5.692, 13.334], [3.634, 6.554, 8.026], [2.22, 6.694, 5.862], [9.572, 0.084, 11.158], [1.938, 1.7, 6.777], [7.77, 4.581, 5.454], [6.352, 8.117, 5.948], [4.83, 7.526, 5.804], [7.562, 4.601, 9.654], [5.178, 9.924, 10.282], [4.265, 3.046, 14.25], [3.028, 2.708, 6.075], [8.915, 8.884, 8.906], [8.895, 5.496, 9.136], [8.655, 2.882, 6.972], [9.22, 1.917, 9.361], [0.632, 8.768, 15.053], [6.96, 6.083, 11.862], [2.636, 2.11, 10.412], [9.309, 1.724, 10.973], [7.491, 9.409, 8.332], [9.236, 10.458, 5.245], [0.541, 7.594, 7.763], [0.445, 9.72, 11.338], [6.641, 9.567, 5.216], [3.904, 3.24, 8.424], [10.012, 4.357, 8.794], [6.716, 9.698, 9.705], [6.643, 8.289, 7.531], [4.24, 7.088, 9.443], [6.426, 5.352, 10.472], [0.096, 8.579, 12.385], [7.672, 0.173, 7.323], [2.151, 2.045, 13.226], [0.144, 10.117, 7.53], [0.609, 8.67, 5.361], [5.844, 3.1, 6.66], [0.024, 8.908, 8.611], [0.727, 7.261, 6.162], [7.322, 1.73, 5.137], [2.814, 3.49, 13.759], [6.909, 4.286, 13.724], [3.431, 6.344, 10.661], [1.306, 0.767, 5.605], [0.179, 10.134, 5.9], [10.057, 8.341, 13.939], [0.671, 2.4, 7.578], [9.208, 6.565, 10.237], [3.73, 6.478, 6.429], [7.495, 7.1, 5.402], [4.764, 0.883, 9.635], [7.357, 3.101, 6.043], [7.758, 4.91, 19.634], [2.413, 1.486, 19.727], [7.56, 6.749, 23.091], [1.327, 3.31, 19.39], [5.199, 3.127, 17.927], [8.707, 1.5, 23.519], [5.235, 5.364, 16.282], [9.034, 3.251, 21.706], [7.66, 8.467, 19.391], [2.401, 8.516, 19.46], [3.457, 4.996, 23.516], [1.06, 3.247, 21.513], [1.02, 8.499, 23.471], [1.232, -0.277, 19.374], [9.152, 1.524, 18.138], [8.709, 8.498, 23.519], [6.614, 3.218, 19.409], [6.308, 3.252, 21.506], [3.964, 8.6, 18.109], [3.836, 1.532, 18.351], [1.299, 6.732, 19.332], [7.56, 3.25, 23.092], [3.463, 8.503, 23.515], [6.267, 8.501, 23.46], [4.899, 8.502, 21.986], [2.58, -0.072, 17.665], [10.151, 8.5, 21.997], [3.462, 1.5, 23.515], [1.724, 4.226, 14.642], [3.779, 3.25, 21.698], [7.647, 6.428, 17.614], [5.196, 6.882, 18.197], [7.715, 1.474, 19.641], [3.783, 6.75, 21.706], [2.686, 6.678, 17.654], [4.899, 1.502, 21.985], [7.562, -0.252, 23.092], [1.018, 1.501, 23.474], [10.15, 1.501, 21.998], [2.312, 3.248, 23.096], [6.503, -0.221, 19.371], [10.375, 8.494, 19.824], [9.032, 6.753, 21.701], [6.262, 5.0, 23.463], [2.312, 6.75, 23.096], [6.309, 6.748, 21.504], [1.061, 6.752, 21.512], [5.197, 4.948, 19.796], [3.782, -0.248, 21.699], [10.478, 5.009, 19.737], [5.091, -0.11, 17.935], [2.317, -0.251, 23.097], [2.499, 5.048, 19.586], [6.676, 6.595, 19.496], [9.313, 1.13, 15.888], [10.393, 1.414, 19.814], [7.89, 3.161, 17.722], [1.015, 5.004, 23.464], [4.871, 8.299, 16.214], [8.705, 5.002, 23.515], [4.896, 4.999, 21.988], [3.977, 5.003, 18.098], [6.266, 1.502, 23.459], [5.11, 8.69, 19.856], [10.474, 3.122, 17.913], [9.182, 4.846, 17.844], [10.34, 6.82, 17.826], [9.035, -0.25, 21.706], [1.061, -0.251, 21.516], [6.31, -0.251, 21.506], [9.111, 8.451, 18.027], [10.146, 5.003, 21.991], [5.374, 10.034, 11.835], [9.48, 4.833, 15.975], [10.343, -0.365, 17.839], [5.173, 1.502, 19.899], [9.446, 4.404, 13.58], [7.781, -0.01, 17.612], [8.053, 8.287, 11.473], [6.643, 6.854, 14.395], [7.982, -0.164, 15.54], [6.201, 7.018, 16.254], [6.231, 3.172, 15.726], [2.741, 3.253, 17.828], [1.07, 6.275, 15.653], [1.215, 0.481, 15.62], [5.87, 1.834, 12.559], [8.775, 9.421, 13.992], [7.832, 8.47, 16.277], [1.656, 0.142, 11.792], [6.616, 0.794, 14.852]]}, "run_times": ["melt and quench of 2 cells with the learned potential PET-MAD, 64 runs (163 atoms): 2,571 to 5,003 s each on 4 vCPUs (AMD EPYC, Intel Xeon).", "r²SCAN relaxation, 128 runs (163 atoms): 130 to 856 s each on 16 vCPUs (AMD EPYC, Intel Xeon).", "HSE06 single point, 4 runs (163 atoms): 419 to 709 s each on 16 vCPUs (AMD EPYC, Intel Xeon)."]}